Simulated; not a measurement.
{"formula": "La4MnSi3O13", "space_group": "P6_3", "property": "electric field gradients and quadrupole couplings", "method": {"name": "r²SCAN+U (U = 1.7 eV on Mn)", "program": "dft", "known_error": "In our tests on 74 crystals, none a known magnet or with a U, 83 quadrupole couplings lay typically 10% from the measured ones, but small ones can be far off, and in four salts with nearly degenerate d orbitals Fe's Mössbauer splittings were mostly 1.6 to 3 times too large."}, "notes": ["The gradients are for atoms at rest. Vzz is the tensor's principal value of largest size. A coupling is the size of eQVzz/h, for the isotope's tabulated quadrupole moment Q (Stone, IAEA, INDC(NDS)-0833, 2021). A site's number counts its element's sites in the structure's order.", "The gradients are those of the magnetic state, whose order, uneven filling of the orbitals or slight distortion can give a site a gradient or an asymmetry that the structure's symmetry forbids. Where it makes a site's atoms differ, the largest is given. An NQR line leaves out the hyperfine field of that order, which would split it.", "The remaining notes are on the crystal's structure and ground state.", "In our tests on oxides of divalent Mn or Ni, the gap in r²SCAN with a U was mostly too narrow, by up to 1.8 eV.", "r²SCAN+U can choose the wrong magnetic order, or give one to a crystal that really has none."], "caution": "Some of these results are doubtful; see the notes after them.", "structure": {"cell": {"a": 9.596, "c": 7.036}, "sites": [["La", "2b", "1/3", "2/3", 0], ["La", "6c", 0.0159, 0.2444, 0.2539], ["Mn", "2b", "1/3", "2/3", 0.4968], ["Si", "6c", 0.0291, 0.4046, 0.7565], ["O", "2a", 0, 0, 0.3213], ["O", "6c", 0.0541, 0.2971, 0.594], ["O", "6c", 0.1099, 0.3769, 0.9472], ["O", "6c", 0.1318, 0.597, 0.7152], ["O", "6c", 0.163, 0.6661, 0.2797]], "relaxed_in": "r²SCAN+U (U = 1.7 eV on Mn)", "starting_structure": "a guess, made by putting other elements into another crystal's structure, and relaxing or resizing it with learned potentials"}, "values": {"sites": {"La1": {"Vzz_1e21_V_per_m2": -7.84, "asymmetry": 0.0, "isotope": "139La", "quadrupole_coupling_size_MHz": 39.0, "highest_NQR_line_MHz": 8.36}, "La2": {"Vzz_1e21_V_per_m2": -15.8, "asymmetry": 0.23, "isotope": "139La", "quadrupole_coupling_size_MHz": 78.7, "highest_NQR_line_MHz": 16.8}, "Mn": {"Vzz_1e21_V_per_m2": -3.45, "asymmetry": 0.0, "Vzz_axis": "along c", "isotope": "55Mn", "quadrupole_coupling_size_MHz": 27.5, "highest_NQR_line_MHz": 8.26}, "Si": {"Vzz_1e21_V_per_m2": 1.37, "asymmetry": 0.92}, "O1": {"Vzz_1e21_V_per_m2": 0.86, "asymmetry": 0.0, "isotope": "17O", "quadrupole_coupling_size_MHz": 0.531, "highest_NQR_line_MHz": 0.159}, "O2": {"Vzz_1e21_V_per_m2": 3.64, "asymmetry": 0.57, "isotope": "17O", "quadrupole_coupling_size_MHz": 2.26, "highest_NQR_line_MHz": 0.641}, "O3": {"Vzz_1e21_V_per_m2": 2.89, "asymmetry": 0.55, "isotope": "17O", "quadrupole_coupling_size_MHz": 1.79, "highest_NQR_line_MHz": 0.509}, "O4": {"Vzz_1e21_V_per_m2": 3.35, "asymmetry": 0.82, "isotope": "17O", "quadrupole_coupling_size_MHz": 2.07, "highest_NQR_line_MHz": 0.565}, "O5": {"Vzz_1e21_V_per_m2": 4.05, "asymmetry": 0.15, "isotope": "17O", "quadrupole_coupling_size_MHz": 2.5, "highest_NQR_line_MHz": 0.748}}}, "ground_state": {"method": "r²SCAN+U", "program": "dft", "energy_above_hull_meV_per_atom": 0, "magnetic_order": "ferromagnetic", "kind_of_order_is_decided_in_this_method": false}, "notes_on_the_results": {"notes": ["By Löwdin's projections, Mn's d orbitals hold 5.19 electrons, and dxy + dx²−y² − (dxz + dyz)/2 − dz² is −0.02, with z along the axis of Vzz. These counts move charge from anions to cations, so they compare only between sites with like neighbours, and to about 0.03 electron. A positive imbalance makes Vzz more positive, but uneven p orbitals, which aren't counted, often outweigh it.", "Where the asymmetry is near 1, Vzz's sign and axis say little.", "The remaining notes are on the crystal's structure and ground state.", "The magnetic order is undecided, since the lowest states are too close to rank with confidence.", "The gap depends on the order: in r²SCAN+U and on the same k-points, another state, with opposed spins and no net moment, has a gap that is 0.08 eV wider."]}, "run_times": {"this_property": ["r²SCAN+U single point with electric field gradients (42 atoms, 96 k-points, spin-polarised): 66 s on 16 vCPUs (AMD EPYC).", "r²SCAN+U single point (42 atoms, 96 k-points, spin-polarised): 85 s on 16 vCPUs (AMD EPYC).", "Together these used 40 vCPU-minutes."]}}